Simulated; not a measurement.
{"formula": "BeHBr", "space_group": "Cmc2_1", "property": "relaxed structure and formation energy", "method": {"name": "r²SCAN+rVV10", "program": "dft", "known_error": "On layered crystals in our tests, it missed measured formation enthalpies by 0.08 eV per atom and volumes by 1.9% on average. Its competing phases and elements may have used any of our builds. Put on one zero, their energies agreed within 0.13 meV per atom in nine of ten, but about one magnetic run in fifty ended in another state."}, "notes": ["A learned potential took the relaxation's first steps, and DFT finished it. No distortion of lower symmetry was looked for, except any that an order of spins or orbitals brings, so the crystal may be unstable against one.", "The hull is built from a list of measured and predicted phases of these elements, in the same method. Most of those were relaxed by a learned potential and then loosely by DFT, which in a few left the potential's cell as it was.", "The formation energy leaves out zero-point energy, which matters with so much hydrogen.", "The formation energy is relative to hcp Be, H₂ molecules and solid Br₂.", "Our list of phases has no other structure of this formula, so none was compared.", "The gap in r²SCAN+rVV10 is typically 20 to 30% too narrow, by our tests."], "structure": {"cell": {"a": 3.497, "b": 13.547, "c": 4.137}, "sites": [["Be", "4a", 0, 0.0547, 0], ["H", "4a", 0, 0.038, 0.3403], ["Br", "4a", 0, 0.3546, 0.3888]], "relaxed_in": "r²SCAN+rVV10", "before_relaxation": {"source": "a guess, made by putting other elements into another crystal's structure, and relaxing or resizing it with learned potentials", "space_group": "Cmc2_1", "cell": {"a": 3.492, "b": 14.52, "c": 4.252}, "sites": [["Be", "4a", 0, 0.0531, 0], ["H", "4a", 0, 0.0316, 0.3296], ["Br", "4a", 0, 0.362, 0.4045]]}}, "values": {"formation_energy_eV_per_atom": -0.628, "energy_above_hull_meV_per_atom": 0, "cohesive_energy_eV_per_atom": 3.2, "band_gap_eV": 5.42, "gap_is_direct": false, "least_direct_gap_eV": 5.58, "density_g_per_cm3": 3.05, "volume_Å3_per_atom": 16.33, "magnetic_order": "none", "dimensions_of_bonding": 2, "is_polar": true, "nearest_neighbours_Å": {"Be–H": 1.42, "Be–Br": 2.19}, "neighbours": {"Be": "2 H at 1.42 and 1.43 Å (109° apart) and 2 Br at 2.19 Å (Br–Be–Br 106°) [BeH₂Br₂ tetrahedron, angles 106 to 114°]", "H": "2 Be at 1.42 and 1.43 Å (127° apart)", "Br": "2 Be at 2.19 Å (106° apart)"}, "shortest_distances_of_other_pairs_Å": {"Be–Be": 2.55}, "lowest_mixture_of_other_formulas": [{"formula": "BeBr2", "space_group": "Ibam", "share_of_atoms": 0.5, "formation_energy_eV_per_atom": -1.137, "structure_is_from": "the Materials Project"}, {"formula": "BeH2", "space_group": "Ibam", "share_of_atoms": 0.5, "formation_energy_eV_per_atom": -0.096, "structure_is_from": "the Materials Project"}], "energy_above_that_mixture_meV_per_atom": -11}, "notes_on_the_results": {"notes": ["Through its 2 H and 2 Br, Be shares corners with 4 Be (Be–H/Br–Be 106 to 127°).", "The strongest bonds, judged by their lengths, form layers, and the shortest contact between those is Br–Br at 3.92 Å.", "No moments survive from a start with parallel spins.", "The band gap is indirect, from a point near k = (0, 0.33, 0.3) to a point near k = (0, 0.99, 0.08). The least direct gap lies at a point near k = (0, 0.95, 0.13). Here k is in the reciprocal axes of the conventional cell."]}, "run_times": {"relaxation_and_ground_state": ["The learned potential PET-MAD, first guess at the structure, which DFT may not use (6 atoms): 14 s on 4 vCPUs (AMD EPYC).", "r²SCAN+rVV10 single point (6 atoms, 80 k-points, spin-polarised): 12 s on 4 vCPUs (Intel Xeon).", "r²SCAN+rVV10 relaxation (6 atoms, 80 k-points, 8 steps): 16 s on 4 vCPUs (Intel Xeon).", "r²SCAN+rVV10 relaxation (6 atoms, 450 k-points, 2 steps): 7 s on 16 vCPUs (Intel Xeon).", "r²SCAN+rVV10 single point with band energies, 3 runs (6 atoms, 100 k-points): from 7 s (bands at 25 k-points) to 14 s (bands at 116 k-points) on 4 vCPUs (Intel Xeon), summing to 30 s.", "Together these used 6.7 vCPU-minutes."]}}